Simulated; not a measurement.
{"material": "amorphous Co₅₆Hf₁₈P₁₄Fe₁₂", "nominal_atomic_percent": {"Co": 56.0, "Fe": 12.0, "Hf": 18.0, "P": 14.0}, "how_its_cells_were_made": "The learned potential PET-OMat-S 1.0 cooled 4 melts of about 100 atoms (starting temperature 2000 to 2200 K) at 22 to 24 K/ps, with its pressure corrected to DFT's, to 45% of their starting temperature, and then to 300 K in a few ps. VASP, in r²SCAN at one k-point, with collinear spin from a ferromagnetic start, then relaxed each glass's atoms and volume at 0 K. So fast a quench leaves more disorder than a real glass has, and the composition may really crystallise or unmix.", "cell": "Number 3 of 3. One cell's values scatter about the glass's.", "atoms_in_the_cell": {"Co": 56, "Fe": 12, "Hf": 18, "P": 14}, "structure": {"method": "A learned potential's quench, relaxed in r²SCAN by VASP.", "cubic_cell_side_angstrom": 10.839, "positions_angstrom": {"Co": [[7.54, 0.02, 4.05], [10.83, 8.36, 10.02], [1.47, 0.92, 4.56], [10.63, 0.42, 6.32], [6.58, 10.29, 6.15], [1.05, 6.1, 9.44], [8.34, 1.04, 6.25], [6.63, 2.57, 5.98], [7.32, 1.05, 0.01], [10.03, 5.84, 0.49], [8.07, 4.07, 3.75], [0.54, 1.55, 10.05], [8.31, 2.04, 2.1], [6.04, 2.08, 3.73], [6.67, 9.55, 10.27], [1.17, 3.26, 5.64], [0.84, 2.14, 7.67], [3.82, 9.2, 8.95], [9.91, 7.66, 4.4], [4.64, 8.71, 0.27], [6.94, 0.74, 8.27], [0.96, 1.35, 1.76], [4.63, 6.3, 3.3], [2.32, 6.28, 2.56], [7.13, 5.01, 5.97], [8.45, 10.35, 1.51], [6.43, 6.18, 7.9], [10.48, 2.54, 3.55], [5.84, 4.75, 9.77], [2.96, 3.48, 7.57], [4.99, 6.71, 5.84], [4.47, 9.11, 6.12], [8.03, 3.45, 10.72], [9.17, 9.67, 5.36], [7.48, 3.65, 8.05], [3.25, 8.07, 4.2], [2.33, 7.49, 6.54], [0.92, 9.27, 4.88], [5.08, 2.22, 7.83], [10.56, 10.31, 0.78], [1.84, 9.97, 2.66], [8.17, 7.93, 8.65], [2.76, 1.22, 8.68], [6.88, 5.61, 0.98], [7.95, 5.64, 9.64], [10.43, 3.31, 0.99], [5.83, 8.55, 4.11], [3.86, 3.89, 2.96], [8.93, 5.76, 7.38], [5.15, 0.01, 4.32], [2.45, 7.44, 10.81], [8.75, 6.47, 2.61], [5.09, 4.37, 6.95], [9.28, 1.5, 8.39], [0.19, 5.74, 5.7], [6.04, 7.16, 10.04]], "Fe": [[5.49, 4.29, 4.51], [2.06, 3.62, 1.44], [1.79, 3.82, 9.82], [6.02, 8.81, 8.09], [0.14, 10.43, 8.71], [6.79, 6.31, 3.84], [1.12, 4.82, 7.52], [8.6, 9.95, 7.59], [8.05, 8.68, 3.18], [5.99, 7.6, 1.85], [8.91, 10.28, 9.86], [4.07, 3.32, 9.79]], "Hf": [[3.73, 6.16, 8.38], [3.49, 1.2, 2.44], [2.12, 10.24, 6.95], [2.91, 5.19, 5.23], [10.02, 3.88, 9.23], [0.1, 5.03, 3.2], [9.55, 3.43, 6.16], [2.09, 10.07, 0.04], [6.04, 10.47, 1.98], [3.79, 2.02, 5.54], [7.52, 7.8, 6.02], [8.4, 7.9, 0.44], [10.61, 8.0, 7.06], [0.33, 7.98, 1.94], [4.83, 0.56, 10.2], [10.21, 10.81, 3.37], [5.89, 3.12, 1.44], [4.13, 5.66, 0.73]], "P": [[4.67, 0.04, 7.59], [8.66, 4.44, 1.7], [3.08, 10.3, 4.49], [1.24, 7.14, 4.44], [9.48, 1.47, 0.27], [6.33, 2.57, 9.65], [2.6, 1.84, 0.05], [1.31, 5.58, 0.72], [9.83, 6.57, 9.22], [8.97, 5.75, 4.96], [3.18, 8.3, 1.9], [1.84, 8.21, 8.75], [8.42, 2.0, 4.27], [1.9, 2.91, 3.63]]}}, "density": {"method": "The volume that VASP's r²SCAN gave after the learned potential's quench.", "known_error": "Against 31 measured amorphous metals it was 3% high on average, and its root-mean-square error in a change was 9%.", "g_per_cm3": 9.93}}